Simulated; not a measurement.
{"formula": "Sc4Ag3In", "space_group": "R-3m", "property": "optical response and colour of a metal", "method": {"name": "r²SCAN", "program": "dft", "known_error": "In our tests on 21 metals, its reflectance near 633 nm missed the measured one by 4 percentage points in the median, but by 19 to 28 in copper, TiN and AuAl₂, and in an earlier test by 38 in VN."}, "notes": ["The spectrum is that of independent particles, without local fields or spin–orbit coupling. The free electrons' damping isn't calculated, but taken as 0.1 eV. The transitions between bands are smeared by 0.1 eV, and their lifetimes, which would smooth peaks and dips, are left out.", "A reflectance is a flat surface's at normal incidence, and the colour is that of its mirror reflection in daylight. They and ε are means over polarisations. The film is free-standing and has that mean ε, and the sunlight is AM1.5G. The sphere is far smaller than the wavelength, and a value for a range is a mean over photon energy.", "r²SCAN puts the filled d bands of Ag too high, so any transitions from them begin too low, in a true metal by some tenths of an eV.", "The lowest plasmon is taken as the first energy at which ε₁ rises through zero with an ε₂ under 2, or under 5 if that zero is sharp. The strongest peak of energy loss can lie far higher. Over 8 eV ε₁ often grazes zero, so the plasmon can be many eV wide, and another zero could have counted. Its energy hasn't been tested against measurement."], "structure": {"cell": {"a": 4.883, "c": 23.906}, "sites": [["Sc", "6c", 0, 0, 0.1213], ["Sc", "6c", 0, 0, 0.3718], ["Ag", "3a", 0, 0, 0], ["Ag", "6c", 0, 0, 0.2477], ["In", "3b", 0, 0, 0.5]], "relaxed_in": "r²SCAN", "starting_structure": "a calculated one from the Alexandria database"}, "values": {"unscreened_plasma_energy_of_free_electrons_eV": 4.45, "least_unscreened_plasma_energy_over_polarisations_eV": 4.32, "polarisation_of_plasmon_and_onset": "none, as they are those of the mean ε", "lowest_plasmon_eV": 11.51, "interband_onset_eV": null, "reflectance_percent": {"450 nm": 42, "550 nm": 43, "633 nm": 43, "650 nm": 43}, "permittivity_at_633_nm": {"ε1": 1.2, "ε2": 11}, "interband_ε2": {"0.5 eV": 25, "0.75 eV": 9.2, "1 eV": 9.7, "1.25 eV": 12, "1.5 eV": 11, "2 eV": 11, "3 eV": 7.4, "5 eV": 7.4}, "colour_CIELAB": {"L*": 72, "a*": -2, "b*": 1, "C*": 2}, "sunlight_absorbed_by_an_opaque_piece_percent": 48, "daylight_through_a_10_nm_film_percent": 36, "width_of_hyperbolic_range_eV": 0.0, "absorption_of_a_small_sphere_in_water_um2_per_um3": {"400 to 700 nm": 23, "700 to 1350 nm": 11}, "mean_interband_ε2_from_800_to_2500_nm": 12}, "ground_state": {"method": "r²SCAN", "program": "dft", "energy_above_hull_meV_per_atom": 14, "magnetic_order": "none"}, "notes_on_the_results": {"notes": ["The DFT code found the electrons' ground state again for the spectrum, with its own PAW datasets, at the structure that an earlier build had relaxed. The spectrum's ε₁ includes, at each photon energy, the part from the empty bands above those that are summed, and from the atoms' cores where their datasets allow that.", "The free electrons' plasma energy is 4.45 eV (4.5 across c and 4.3 along c). The mean ε₁ first rises through zero at 1.59 eV, but with an ε₂ of 11 that is too damped to count as a plasmon. The lowest zero that is sharp, or has little loss, is the plasmon at 11.51 eV.", "Up to 8 eV, the mean ε₂ of the transitions between bands has local peaks of 12 at 2.3 eV and 10 at 5.5 eV. It is already over 1 at 0.3 eV, the lowest energy that is looked at, so no onset is given. A clear window, in which it stays under 1 just above the plasmon, is looked for only where the plasmon lies under 5 eV.", "The absorption of a small sphere of it in water has no strong, clear peak between 0.5 and 5 eV, but rises to 47 μm² per μm³ by 5 eV. The sphere's plasmon needs ε₁ near −3.5 and a small ε₂.", "From 5.48 eV to 5.95 eV, ε₁ is negative for one polarisation and positive for another, and that is the widest of several such stretches. But to count as hyperbolic it has to be larger in size than ε₂ in both, and no such range is 0.05 eV wide. Within that stretch it comes nearest at 5.51 eV, where ε is 0.73 + 9.5i across c and −1.0 + 12i along c."]}, "run_times": {"this_property": ["r²SCAN single point with independent-particle optics (8 atoms, 392 k-points, 69 empty bands, k·p interpolation between the k-points): 44 s on 16 vCPUs (Intel Xeon)."]}}